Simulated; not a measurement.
{"formula": "Rb3AgNp2O9", "space_group": "P-3m1", "property": "band gap", "method": {"name": "HSE06, without phonons or spin–orbit coupling, but for the values that name the coupling", "program": "dft", "known_error": "In our three tests on gaps that end in an empty f level, HSE06 without spin–orbit coupling lay 0 to 1.1 eV above the measured optical gap."}, "notes": ["The change that spin–orbit coupling makes to the gap is from HSE06 made self-consistent with it.", "The remaining notes are on the crystal's structure and ground state.", "The ground state's two gaps alone don't show whether spin–orbit coupling has inverted the bands."], "structure": {"cell": {"a": 6.1, "c": 7.552}, "sites": [["Rb", "1a", 0, 0, 0], ["Rb", "2d", "1/3", "2/3", 0.3511], ["Ag", "1b", 0, 0, 0.5], ["Np", "2d", "1/3", "2/3", 0.84], ["O", "3e", 0.5, 0, 0], ["O", "6i", 0.183, 0.817, 0.6941]], "relaxed_in": "r²SCAN", "starting_structure": "a calculated one from the Alexandria database"}, "values": {"band_gap_eV": 2.17, "gap_type": "direct", "valence_top_at": "A", "conduction_bottom_at": "A", "least_direct_gap_eV": 2.17, "band_gap_with_spin_orbit_eV": 1.69, "least_direct_gap_with_spin_orbit_eV": 1.69}, "ground_state": {"method": "r²SCAN", "program": "dft", "energy_above_hull_meV_per_atom": 77, "band_gap_eV": 0.55, "band_gap_with_spin_orbit_eV": 0.21, "magnetic_order": "none"}, "run_times": {"this_property": ["HSE06 single point with band energies, 3 runs (15 atoms): from 35 s (36 k-points, bands at 4 k-points) to 3.7 min (100 k-points, bands at 5 k-points) on 16 vCPUs, summing to 5.5 min.", "HSE06+SOC single point (15 atoms, 4×4×4 k-mesh): 6.0 min on 16 vCPUs (Intel Xeon).", "Together these used 3.1 vCPU-hours."]}}